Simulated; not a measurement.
{"subject": "Diffusion of one Zr adatom on monolayer 1T-HfSe₂", "series": ["Adatoms on monolayer 1T-HfSe₂, in which the adatom changes", "Zr adatoms on free-standing monolayers, in which the monolayer changes"], "substrate": "The cell has Hf₁₆Se₃₂ and one adatom, in 15.02 × 15.02 Å at 60°, and is 18.6 Å high. The sheet is free-standing, with no atom held, and its unstrained r²SCAN+rVV10 lattice constant is 3.755 Å. The clean slab was relaxed in each semilocal method, also from one random shake, which found nothing lower by over 0.02 eV.", "method": {"r²SCAN+rVV10": "Plane-wave PAW in the DFT code, with a cutoff of 450 eV (the middle of a smooth one), 2 × 2 k-points centred on Γ, Gaussian smearing of 0.01 eV extrapolated to zero, and a dipole correction. Spin is collinear, with a free moment. Each site and saddle is converged to 0.03 eV/Å on DFT's own forces, and each saddle's DFT curvature along its path is negative or nearly zero, unless a doubt says otherwise. Forces had an SCF tolerance of 1e-6 eV an atom, which is looser than the default. Each energy had the default, and the program's search for lower electronic states.", "rev-vdW-DF2": "Converged in the same way at its own lattice constant (-0.1%), with a cutoff of 420 eV. Its points began at r²SCAN+rVV10's, and it had no search of its own for other sites or paths.", "PBEsol": "Converged in the same way at its own lattice constant (-1.2%), with a cutoff of 420 eV. Its points began at r²SCAN+rVV10's, and it had no search of its own for other sites or paths.", "HSE06+D3(BJ)": "Single points on r²SCAN+rVV10's structures, at 420 eV, with the search for lower electronic states. D3 has its published weights, under which its coefficients can jump along a path, so the barriers are HSE06's without it. Only each route's highest saddle was repeated.", "search": "The learned potential PET-MAD-S v1.6.0 and then PET-OMat-S v1.0.0, corrected to this case's 13 r²SCAN+rVV10 points, proposed the structures. From 8 unlike places it found 2 sites and traced 2 paths between sites. Exchange with the surface's atoms isn't covered. Every energy here is DFT's, but which sites a saddle joins, and the stability of each point in other directions, rest on that corrected potential.", "left_out": "The energies have no zero-point or thermal part, and no spin–orbit coupling. The cell is neutral, and the surface has no defects but those named."}, "known_errors": ["Against 87 measured barriers on flat faces, mostly of metals, r²SCAN+rVV10's median error is 26% (0.08 eV), more often too high than too low, which misses our mark of 20%. Between cases that share an adatom or a substrate and differ by over 0.1 eV, it has the right order in 169 of 186 pairs, with a mean error of 47% of the mean difference. The measurements have errors too, and those of different laboratories sometimes differ severalfold. Only 9 of them aren't on metals (Ge(001), Si(001), TiO2(110), graphene), and there the median error is 31% (0.09 eV), or 26% in PBEsol.", "Against 26 measured adsorption energies of metal atoms, nearly all on metals, r²SCAN+rVV10's median error is 26% (0.53 eV; always guessing the measured median gives 15%), and it binds too strongly in 21. That misses our mark of 10%.", "A harder search from other starts, begun on another potential, was made for 10 random cases of this sort. It changed 1 of 8 barriers by over 0.03 eV (+0.03 eV), and 1 more had a value in only one of the searches. Rearranged structures are only met by chance, and it met one over 0.1 eV below the usual search's lowest in none of those cases. In one its lowest site was 0.4 eV (15%) higher.", "In 5 random cases on sheets, a wider cell changed barriers by a mean of 0.01 eV (2% of their mean size) and at most 0.02 eV, and adsorption energies by a mean of 0.03 eV (1% of their mean size) and at most 0.08 eV. In 1 case the larger cell gave no barrier."], "meanings": "An adsorption energy is from the clean slab and the free atom, and is negative where the atom binds. A barrier for hopping is the highest saddle on the lowest route that was found from the adatom's lowest site to a copy of it, less that site's energy. A structure counts as rearranged, and not as a site, if an atom of the slab has left its place, or if the adatom lies over 2 Å below where it would touch the slab from above (by covalent radii).", "doubts": ["Some of these results are doubtful; see the notes after them."], "energies_eV": {"barrier for hopping, in the easiest direction": {"r²SCAN+rVV10": 0.88, "rev-vdW-DF2": 0.843, "PBEsol": 0.931, "HSE06": 0.916}, "adsorption energy": {"r²SCAN+rVV10": -4.461, "rev-vdW-DF2": -5.128, "PBEsol": -5.818, "HSE06+D3(BJ)": -4.792}}, "agreement_between_methods": ["The barrier for hopping spans 0.088 eV among these 4 methods, or 10% of their mean size.", "The adsorption energy spans 1.357 eV among these 4 methods, or 27% of their mean size.", "They agree on the sign of each energy that more than one of them gives."], "rates_per_second": {"about": "At 25, 100, 250 and 400 °C, for crossing one copy of that saddle from the site that its barrier counts from, by transition-state theory with no tunnelling or recrossing. Every method takes r²SCAN+rVV10's prefactors, which treat the adatom alone, on a held slab, as a quantum harmonic oscillator. The prefactors haven't been checked against measurements, and an error of 0.1 eV in a barrier changes a rate 49-fold at 25 °C and 5.6-fold at 400 °C.", "hopping, in the easiest direction": {"prefactor": "3.9e12, 3.9e12, 3.9e12, 3.9e12 (from vibrations of 4.6, 5.7 and 5.9 THz at the site, and 5.9 and 6.7 THz across the saddle)", "r²SCAN+rVV10": "5.2e-3, 5.1e0, 1.3e4, 1.0e6", "rev-vdW-DF2": "2.2e-2, 1.6e1, 2.9e4, 1.9e6", "PBEsol": "7.2e-4, 1.0e0, 4.2e3, 4.2e5", "HSE06": "1.3e-3, 1.7e0, 5.8e3, 5.4e5", "fastest_over_slowest": "31, 15, 7, 4.6"}}, "routes_in_r²SCAN+rVV10": {"barrier for hopping, in the easiest direction": "Routes of this height span the whole plane. On the corrected potential one of them has 2 moves, of 2.2 and 2.2 Å, and advances by (-1.9, -3.3) Å."}, "sites_and_saddles_in_r²SCAN+rVV10": {"lowest site": {"place": "the site above a chalcogen of the lower plane", "nearest_neighbours_A": "3 Se at 2.53, 2 Hf at 3.28, 1 Hf at 3.42", "height_over_the_clean_slab's_outermost_atom_A": 1.02, "most_displaced_atom_of_the_slab": "Se, by 0.24 Å", "adatom's_Bader_charge_e": 1.34, "adatom's_Hirshfeld_moment_muB": 1.05, "cell's_moment_muB": 2.0, "atoms_around_the_adatom_A": "Zr 0.00 0.00 0.00; Se 2.04 -1.18 -0.92; Se -2.07 -1.11 -0.93; Se -0.07 2.35 -0.93; Hf 1.81 1.08 -2.51; Hf -0.03 -2.11 -2.51; Hf -1.92 1.11 -2.61; Se -0.02 0.01 -4.11"}, "saddle of the hop": {"energy_over_the_lowest_site_eV": 0.88, "place": "0.9 Å from the site above Hf", "nearest_neighbours_A": "2 Se at 2.50, 1 Hf at 2.80", "height_over_the_clean_slab's_outermost_atom_A": 0.95, "most_displaced_atom_of_the_slab": "Se, by 0.41 Å", "adatom's_Bader_charge_e": 1.29, "adatom's_Hirshfeld_moment_muB": 0.27, "adatom's_rough_share_of_the_motion_along_the_path": 0.88, "atoms_around_the_adatom_A": "Zr 0.00 0.00 0.00; Se -1.26 1.91 -0.99; Se 1.02 -2.05 -0.99; Hf 0.74 0.43 -2.66; Se 2.44 1.41 -0.79; Se -2.79 -1.61 -0.78; Hf -2.93 0.46 -2.52; Hf -1.06 -2.77 -2.52"}, "other site 1": {"energy_over_the_lowest_site_eV": 0.345, "place": "the site above Hf", "nearest_neighbours_A": "3 Se at 2.55, 1 Hf at 2.80", "height_over_the_clean_slab's_outermost_atom_A": 1.17, "most_displaced_atom_of_the_slab": "Se, by 0.14 Å", "adatom's_Bader_charge_e": 1.36, "adatom's_Hirshfeld_moment_muB": 0.13, "cell's_moment_muB": 0.5, "atoms_around_the_adatom_A": "Zr 0.00 0.00 0.00; Se 1.99 1.15 -1.11; Se -1.99 1.15 -1.11; Se 0.00 -2.29 -1.11; Hf 0.01 0.00 -2.80; Se 3.75 -2.17 -1.16; Se 0.00 4.33 -1.16; Se -3.75 -2.17 -1.17"}}, "clean_surface": {"band_edges_on_a_Γ_centred_3x3_mesh_from_the_vacuum_eV": {"r²SCAN+rVV10": [-5.9, -4.94], "HSE06+D3(BJ)": [-6.1, -4.78]}, "the_same_at_the_k_points_of_the_adatom's_runs,_which_can_miss_the_edges": {"r²SCAN+rVV10": [-5.9, -4.95], "HSE06+D3(BJ)": [-6.1, -4.78]}}, "free_atom": {"moment_muB": {"r²SCAN+rVV10": 4.0, "rev-vdW-DF2": 2.0, "PBEsol": 4.0, "HSE06+D3(BJ)": 4.0}, "note": "Each is that method's lowest state, while the real atom has 2 unpaired electrons (by ASE's table)."}, "notes_on_the_results": {"doubts": ["In r²SCAN+rVV10 the lowest site, saddle of the hop and other site 1 have partly filled or nearly touching levels, so the energy and moment there may depend on the cell and the k-mesh, and no polaron was sought.", "For the lowest site, the program warned in HSE06+D3(BJ) of excitonic instability.", "For the saddle of the hop, the program warned in HSE06+D3(BJ) that the state's uneven filling of the k-points may be an artefact of exact exchange.", "In HSE06+D3(BJ) the lowest site and saddle of the hop have partly filled or nearly touching levels, so the energy and moment there may depend on the cell and the k-mesh, and no polaron was sought.", "In r²SCAN+rVV10 and HSE06+D3(BJ) the spin differs between a site and its saddle. The barrier assumes that it changes freely, and a crossing of the two states elsewhere on the path could lie higher."]}, "run_times": ["r²SCAN+rVV10 scan of a sheet's lattice constant in the DFT code (3 atoms): 20 s on 8 vCPUs (AMD EPYC).", "r²SCAN+rVV10 relaxation of a clean slab (48 atoms): 264 s on 16 vCPUs (AMD EPYC).", "search for sites and paths on the learned potential PET-MAD-S v1.6.0 (49 atoms): 54 s on 8 vCPUs (Intel Xeon).", "r²SCAN+rVV10 single points that steer the search in the DFT code, 3 runs (49 atoms): 18 to 28 s each on one H100.", "search for sites and paths on the learned potential PET-OMat-S v1.0.0, corrected to the DFT points so far, 3 runs (49 atoms): 69 to 175 s each on 8 vCPUs (AMD EPYC, Intel Xeon).", "r²SCAN+rVV10 points that settle a minimum, and its search for lower states, in the DFT code, 2 runs (49 atoms): 35 to 36 s each on one H100.", "r²SCAN+rVV10 points that settle a saddle, and its search for lower states, in the DFT code (49 atoms): 40 s on one H100.", "r²SCAN+rVV10 single point of a clean slab, with the search for lower states, in the DFT code (48 atoms): 236 s on 16 vCPUs (AMD EPYC).", "r²SCAN+rVV10 states of a free atom in the DFT code (1 atoms): 291 s on 8 vCPUs (AMD EPYC).", "r²SCAN+rVV10 single point of a clean slab, for its band edges, in the DFT code (48 atoms): 9 s on one H200.", "r²SCAN+rVV10 single points for the adatom's vibrations in the DFT code, 2 runs (49 atoms): 27 to 32 s each on one H100.", "rev-vdW-DF2 scan of a sheet's lattice constant in the DFT code (3 atoms): 25 s on 8 vCPUs (AMD EPYC).", "rev-vdW-DF2 relaxation of a clean slab, 2 runs (48 atoms): 17 to 152 s each on 16 vCPUs (AMD EPYC).", "rev-vdW-DF2 single point of a clean slab, with the search for lower states, in the DFT code (48 atoms): 123 s on 16 vCPUs (AMD EPYC).", "rev-vdW-DF2 states of a free atom in the DFT code (1 atoms): 60 s on 8 vCPUs (AMD EPYC).", "rev-vdW-DF2 points that settle a minimum, and its search for lower states, in the DFT code (49 atoms): 41 s on one H100.", "rev-vdW-DF2 points that settle a saddle, and its search for lower states, in the DFT code (49 atoms): 48 s on one H100.", "PBEsol scan of a sheet's lattice constant in the DFT code (3 atoms): 18 s on 8 vCPUs (AMD EPYC).", "PBEsol relaxation of a clean slab, 2 runs (48 atoms): 10 to 121 s each on 16 vCPUs (AMD EPYC).", "PBEsol single point of a clean slab, with the search for lower states, in the DFT code (48 atoms): 105 s on 16 vCPUs (AMD EPYC).", "PBEsol states of a free atom in the DFT code (1 atoms): 100 s on 8 vCPUs (AMD EPYC).", "PBEsol points that settle a minimum, and its search for lower states, in the DFT code (49 atoms): 34 s on one H100.", "PBEsol points that settle a saddle, and its search for lower states, in the DFT code (49 atoms): 29 s on one H100.", "HSE06+D3(BJ) single point of a clean slab, with the search for lower states, in the DFT code (48 atoms): 45 s on one H200.", "HSE06+D3(BJ) states of a free atom in the DFT code (1 atoms): 517 s on 8 vCPUs (AMD EPYC).", "HSE06+D3(BJ) single point of a clean slab, for its band edges, in the DFT code (48 atoms): 15 s on one H200.", "HSE06+D3(BJ) single points, with the search for lower states, in the DFT code (49 atoms): 110 s on one H100."]}